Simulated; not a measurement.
{"formula": "WSe2", "space_group": "P-6m2", "property": "effective masses", "method": {"name": "r²SCAN+rVV10 without spin–orbit coupling or phonons, as the bare bands' conductivity masses, averaged over each edge's carriers at 300 K", "program": "The DFT code and BoltzTraP2 26.3.1", "known_error": "In our tests against HSE06 with spin–orbit coupling, r²SCAN's mean masses were 8% off for the electrons of 12 semiconductors and 13% off for the holes of nine, which were mostly too light."}, "notes": ["A carrier's mass is the harmonic mean over directions.", "The distance to the next band is the least at one k-point, among the states within 0.1 eV of the edge.", "Spin–orbit coupling on its heavy atoms can change the masses markedly.", "Coordinates of k are in the reciprocal axes of the conventional cell.", "The remaining notes are on the crystal's structure and ground state.", "The gap in r²SCAN+rVV10 is typically 20 to 30% too narrow, by our tests."], "structure": {"cell": {"a": 3.299, "c": 20.329}, "sites": [["W", "1a", 0, 0, 0], ["W", "2h", "1/3", "2/3", 0.3234], ["Se", "2g", 0, 0, 0.2415], ["Se", "2g", 0, 0, 0.4053], ["Se", "2h", "1/3", "2/3", 0.0819]], "relaxed_in": "r²SCAN+rVV10", "starting_structure": "a calculated one from the Alexandria database"}, "values": {"electron_mass_mₑ": 0.56, "electron_masses_by_direction_mₑ": {"in the ab plane": 0.56, "along c": 0.56}, "electron_density_of_states_mass_mₑ": 1.8, "effective_density_of_conduction_states_at_300_K_per_cm3": 6e+19, "conduction_bottom_at": "near k = (0.18, 0.18, 0)", "distance_to_the_next_conduction_band_eV": 0.16, "hole_mass_mₑ": 1.0, "hole_masses_by_direction_mₑ": {"in the ab plane": 0.87, "along c": 1.7}, "hole_density_of_states_mass_mₑ": 0.95, "effective_density_of_valence_states_at_300_K_per_cm3": 2.3e+19, "valence_top_at": "A", "distance_to_the_next_valence_band_eV": 0.12}, "measured": ["Measured on WSe2 (2H (Bernal-stacked) bilayer, P63/mmc): hole mass 0.38 m_e (few layers, 2 layers, scanning SET compressibility).", "Measured on WSe2 (monolayer, P63/mmc): hole mass 0.45 m_e (monolayer, temperature dependence of Shubnikov-de Haas oscillation amplitude).", "Measured on WSe2 (1H monolayer, P63/mmc): hole mass 0.4 m_e (monolayer, doped, scanning SET compressibility).", "Measured on WSe2 (single layer, P63/mmc): hole mass 0.54 m_e (monolayer, film, ARPES)."], "ground_state": {"method": "r²SCAN+rVV10", "program": "dft", "energy_above_hull_meV_per_atom": 9, "magnetic_order": "none"}, "notes_on_the_results": {"notes": ["The remaining notes are on the crystal's structure and ground state.", "The crystal lies 9 meV per atom above another structure of this formula, a measured one (COD 9012193) in space group P6_3/mmc."]}, "run_times": {"this_property": ["r²SCAN+rVV10 single point with band energies, 3 runs (9 atoms, 98 k-points): from 12 s (bands at 1 k-point) to 28 s (bands at 78 k-points) on 4 vCPUs (AMD EPYC), summing to 57 s.", "r²SCAN+rVV10 single point with band energies, 4 runs (9 atoms, 98 k-points): from 12 s (bands at 173 k-points) to 22 s (bands at 320 k-points) on 16 vCPUs (AMD EPYC), summing to 65 s.", "BoltzTraP2, band interpolation and Boltzmann transport (9 atoms, 6 bands, 486 irreducible k-points): 18 s on 4 vCPUs (Intel Xeon).", "Together these used 22 vCPU-minutes."]}}